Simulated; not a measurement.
{"material": "amorphous SiO₂/largely crystalline HfO₂ with an oxide layer of Ra", "family": "dipole layers between amorphous silica and largely crystalline hafnia", "design": {"dopant": "Ra", "codopant": null, "share": 50}, "added_cations_1e14_per_cm2": {"Ra": 7.26}, "method": "Learned potentials made this structure. NEP89 quenched the two films, and PET-MAD relaxed them, and then, with every mass set to 25 u, melted the middle of the stack at 5000 K, held it at 3200 K for 4.5 ps, cooled it to 1400 K in 9 ps and then to 100 K, and relaxed it. r²SCAN at 500 eV (PAW, Γ point, dipole correction) then relaxed it for up to 12 steps, towards 0.12 eV/Å. Atoms tagged 0 stayed where the potentials put them, and those tagged 2 moved as one body. The undoped stacks' and crystalline oxides' values were calculated beforehand in the DFT code, with the same PAW files. A threshold shift is the vacuum step of a blank, which is the same stack with a layer of HfO₂, less this stack's.", "check_against_measurements": "This method missed its check: for six elements, differences between mean shifts were 0.32 V off, where 0.25 was allowed and predicting no change gives 0.44. That supports a large change's direction, and not its size. The other quantities are unchecked. No measured shift was compared for Ra.", "limits": "There is no silicon channel, gate metal or fixed charge, and the layer was put at the interface by hand. The potentials have no explicit long-range electrostatics. PET-MAD's energies favour large dipoles more than r²SCAN's do, so it probably exaggerates differences between layers. The slab's free faces can set its gap. The melt's height is fixed by an assumed volume for each oxide, which the added thickness mostly repeats.", "note": "This is one small glass. Its step scatters from glass to glass by 0.6 to 1.2 V, depending on the layer, so only the mean of many is a prediction. A state's shares are as the DFT code divides it among the atoms, and another division would give other shares.", "zero_of_the_shifts": "The blank only adds HfO₂ to HfO₂, which should shift nothing, yet its vacuum step lies 0.26 ± 0.05 V from that of the stack with no layer, for an unknown cause. So the zero of these shifts is unsure by about that much, and those from the blank were mostly more negative than the measured ones.", "threshold_shift_of_all_cells_V": {"mean": -1.057, "standard_error": 0.083, "cells": 127, "mean_from_the_stack_with_no_layer": -0.793}, "r2SCAN": {"vacuum_step_hafnia_less_silica_eV": 1.014, "slab_gap_eV": 2.755, "highest_filled_state_shares": {"O": 0.93, "Si": 0.0, "Hf": 0.04, "Ra": 0.03}, "lowest_empty_state_shares": {"O": 0.72, "Si": 0.26, "Hf": 0.0, "Ra": 0.02}, "threshold_shift_V": -2.383, "largest_force_left_eV_per_angstrom": 0.852, "dopants": {"Ra": {"effective_coordination_number": 5.55, "oxygen_bond_angstrom": 2.729, "share_of_its_oxygens_on_Si": 0.34, "share_of_its_oxygens_on_Hf": 0.72}}, "Si_O_Si_bridges": 43, "oxygens_on_one_Si": 9, "O_O_bonds": 0}, "structure_from_the_learned_potentials": {"cell_angstrom": [10.5, 10.5, 30.0], "elements": "O O Si O O O O Si Si O O Si O O O Si O O Si Si Si O O Si O O O Si O O Si Si O O O O O Si Si O O O Si Si O O Si O O Si O O O O O O O O O Si O Si Si O O O O Si Si O O Si Hf O O O Hf Hf O O O Hf O Hf O Hf Hf O O Hf Hf O O O O Hf O O O O Hf Hf O Hf Hf O O O O O O O O O Hf Hf Hf Hf O O O O O Hf O O Hf O O O O Hf O O O Hf Hf O O O Hf O O O Ra O Ra O O O Ra O O Ra O Ra Ra Ra O Ra", "tags": "1000101110101100011011011111001100111011010100010001010111100101000010001122121211112122222221222112121221121122111212221221111111121222112212211111111111111111", "positions_angstrom": [[1.103, 6.468, 11.851], [0.514, 7.755, 7.972], [7.578, 5.099, 6.01], [5.448, 2.96, 7.365], [10.498, 2.199, 12.588], [6.96, 9.418, 5.793], [9.748, 0.253, 14.207], [9.366, 3.258, 11.964], [3.472, 0.085, 9.378], [1.35, 4.02, 5.426], [3.601, 10.054, 13.244], [0.034, 3.964, 6.411], [2.81, 0.396, 10.822], [7.512, 9.34, 12.818], [3.249, 5.728, 5.656], [6.077, 6.374, 8.264], [7.47, 6.648, 5.437], [9.911, 6.132, 9.753], [8.846, 1.17, 10.055], [3.808, 7.034, 6.42], [6.686, 4.011, 13.234], [7.964, 3.038, 12.709], [5.039, 7.69, 5.592], [3.273, 4.919, 16.299], [9.213, 7.659, 11.716], [9.391, 0.037, 11.314], [5.792, 2.992, 14.091], [5.007, 5.043, 10.66], [6.71, 7.757, 7.697], [0.316, 5.029, 7.602], [6.488, 10.258, 9.602], [2.656, 9.786, 12.007], [4.504, 6.445, 7.794], [2.979, 3.756, 7.497], [9.657, 4.854, 12.017], [4.921, 9.891, 9.782], [9.298, 2.667, 10.441], [4.164, 3.02, 8.322], [10.064, 6.289, 11.344], [1.84, 5.631, 16.644], [4.05, 3.232, 5.174], [1.996, 6.302, 9.424], [5.555, 2.891, 5.758], [10.334, 0.539, 12.796], [9.461, 0.794, 8.605], [3.743, 1.508, 8.73], [9.966, 0.881, 7.075], [7.476, 9.036, 10.112], [0.534, 10.145, 6.762], [2.902, 4.169, 5.906], [2.411, 9.718, 8.502], [5.99, 6.07, 9.856], [6.595, 4.036, 5.246], [5.829, 4.42, 11.889], [0.008, 2.388, 6.798], [7.268, 5.201, 14.092], [1.128, 10.118, 12.517], [3.716, 5.832, 11.307], [2.753, 8.31, 11.279], [0.559, 6.25, 8.613], [9.084, 4.483, 5.845], [8.312, 9.043, 11.519], [1.488, 8.949, 7.416], [4.48, 3.839, 9.704], [8.576, 0.774, 6.265], [6.12, 1.372, 5.583], [6.996, 5.216, 7.546], [7.029, 0.372, 6.519], [2.432, 6.749, 10.927], [2.605, 8.134, 6.53], [6.599, 0.377, 8.144], [6.583, 7.89, 6.073], [0.866, 3.877, 20.851], [2.22, 8.968, 21.129], [6.524, 5.513, 24.818], [1.605, 0.265, 23.012], [6.096, 3.696, 21.006], [2.716, 9.012, 23.294], [9.829, 7.204, 19.14], [9.382, 3.763, 22.814], [7.103, 6.746, 18.978], [3.284, 5.647, 19.516], [9.89, 1.058, 19.808], [8.748, 5.504, 19.515], [4.082, 2.015, 24.783], [2.876, 8.886, 18.926], [0.129, 0.262, 24.4], [4.135, 0.266, 22.818], [9.33, 2.015, 24.774], [2.719, 2.015, 23.303], [7.966, 5.512, 23.29], [9.329, 5.518, 24.77], [6.525, 9.008, 24.819], [7.448, 1.976, 21.211], [1.273, 2.013, 24.826], [5.38, 0.259, 24.403], [4.132, 3.762, 22.819], [10.142, 9.102, 20.841], [4.355, 7.452, 19.567], [6.851, 3.76, 23.011], [6.081, 7.107, 20.608], [5.379, 7.26, 24.397], [4.59, 10.143, 19.513], [5.38, 3.761, 24.404], [7.968, 2.012, 23.296], [10.368, 7.419, 15.631], [2.285, 5.416, 21.27], [1.602, 3.763, 23.013], [1.824, 7.043, 19.275], [6.996, 0.451, 19.095], [9.379, 7.262, 22.807], [6.852, 0.261, 23.009], [4.144, 5.83, 15.32], [7.161, 9.24, 16.537], [8.322, 2.119, 19.225], [0.127, 3.763, 24.402], [5.687, 9.976, 17.637], [2.716, 5.514, 23.297], [1.272, 5.515, 24.82], [9.384, 0.266, 22.812], [4.95, 5.242, 20.566], [4.13, 7.26, 22.812], [6.524, 2.009, 24.823], [5.955, 0.34, 20.857], [7.466, 5.511, 21.227], [9.722, 3.623, 19.561], [0.886, 0.216, 20.863], [8.557, 1.954, 17.256], [4.94, 2.156, 20.614], [4.005, 8.983, 17.211], [1.834, 0.138, 19.109], [0.127, 7.262, 24.394], [6.756, 8.963, 21.117], [1.599, 7.263, 23.002], [4.082, 9.011, 24.769], [7.966, 9.012, 23.289], [0.412, 6.813, 17.39], [10.216, 5.591, 20.998], [6.85, 7.262, 23.001], [1.274, 9.01, 24.819], [0.595, 7.42, 20.944], [9.331, 9.013, 24.764], [4.08, 5.515, 24.774], [1.78, 2.064, 21.236], [3.521, 2.04, 18.454], [9.327, 5.334, 17.462], [9.312, 9.585, 18.187], [7.249, 1.022, 10.364], [1.384, 8.611, 17.436], [4.072, 4.84, 17.764], [8.1, 7.571, 14.662], [1.879, 4.077, 19.146], [5.309, 1.069, 16.671], [6.522, 4.957, 16.79], [7.087, 3.817, 19.222], [2.631, 8.171, 15.114], [3.436, 2.306, 13.589], [7.316, 0.963, 14.92], [2.928, 3.392, 15.85], [0.253, 3.234, 16.873]]}, "structure_after_r2SCAN": {"cell_angstrom": [10.5, 10.5, 30.0], "elements": "O O Si O O O O Si Si O O Si O O O Si O O Si Si Si O O Si O O O Si O O Si Si O O O O O Si Si O O O Si Si O O Si O O Si O O O O O O O O O Si O Si Si O O O O Si Si O O Si Hf O O O Hf Hf O O O Hf O Hf O Hf Hf O O Hf Hf O O O O Hf O O O O Hf Hf O Hf Hf O O O O O O O O O Hf Hf Hf Hf O O O O O Hf O O Hf O O O O Hf O O O Hf Hf O O O Hf O O O Ra O Ra O O O Ra O O Ra O Ra Ra Ra O Ra", "tags": "1000101110101100011011011111001100111011010100010001010111100101000010001122121211112122222221222112121221121122111212221221111111121222112212211111111111111111", "positions_angstrom": [[1.069, 6.204, 11.824], [0.514, 7.755, 7.972], [7.578, 5.099, 6.01], [5.448, 2.96, 7.365], [10.41, 2.22, 12.486], [6.96, 9.418, 5.793], [9.431, 0.343, 14.094], [9.2, 3.223, 11.944], [3.458, 0.079, 9.423], [1.35, 4.02, 5.426], [3.436, 9.464, 13.253], [0.034, 3.964, 6.411], [2.841, 0.308, 10.892], [7.351, 9.19, 12.686], [3.249, 5.728, 5.656], [6.077, 6.374, 8.264], [7.47, 6.648, 5.437], [9.885, 6.119, 9.714], [8.774, 1.138, 10.048], [3.808, 7.034, 6.42], [6.431, 3.673, 13.183], [7.848, 2.878, 12.726], [5.039, 7.69, 5.592], [2.168, 4.474, 16.246], [9.256, 7.638, 11.675], [9.323, -0.006, 11.27], [5.426, 2.563, 13.665], [5.012, 5.051, 10.658], [6.71, 7.757, 7.697], [0.316, 5.029, 7.602], [6.475, 10.193, 9.587], [2.497, 9.637, 12.002], [4.504, 6.445, 7.794], [2.979, 3.756, 7.497], [9.405, 4.841, 11.962], [4.906, 9.832, 9.716], [9.133, 2.665, 10.398], [4.164, 3.02, 8.322], [10.004, 6.219, 11.322], [0.731, 5.277, 16.338], [4.05, 3.232, 5.174], [1.988, 6.194, 9.38], [5.555, 2.891, 5.758], [10.195, 0.585, 12.761], [9.461, 0.794, 8.605], [3.743, 1.508, 8.73], [9.966, 0.881, 7.075], [7.506, 8.987, 10.023], [0.534, 10.145, 6.762], [2.902, 4.169, 5.906], [2.411, 9.718, 8.502], [6.007, 6.08, 9.842], [6.595, 4.036, 5.246], [5.873, 4.444, 11.845], [0.008, 2.388, 6.798], [6.818, 4.687, 14.317], [1.046, 10.221, 12.571], [3.757, 5.923, 11.259], [2.379, 8.275, 11.063], [0.559, 6.25, 8.613], [9.084, 4.483, 5.845], [8.282, 8.958, 11.477], [1.488, 8.949, 7.416], [4.475, 3.887, 9.654], [8.576, 0.774, 6.265], [6.12, 1.372, 5.583], [6.996, 5.216, 7.546], [7.029, 0.372, 6.519], [2.36, 6.658, 10.898], [2.605, 8.134, 6.53], [6.599, 0.377, 8.144], [6.583, 7.89, 6.073], [-0.251, 3.416, 20.784], [1.128, 8.477, 21.096], [5.31, 5.022, 24.779], [0.392, -0.226, 22.973], [5.027, 3.211, 20.922], [1.502, 8.521, 23.255], [8.784, 6.773, 19.066], [8.168, 3.272, 22.775], [6.027, 6.252, 18.925], [2.194, 5.208, 19.497], [8.84, 0.586, 19.764], [7.691, 5.063, 19.446], [2.868, 1.524, 24.744], [1.886, 8.417, 18.756], [-1.084, -0.23, 24.361], [2.922, -0.226, 22.779], [8.117, 1.523, 24.735], [1.505, 1.524, 23.264], [6.752, 5.021, 23.252], [8.115, 5.026, 24.731], [5.312, 8.517, 24.78], [6.359, 1.483, 21.154], [0.059, 1.522, 24.788], [4.167, -0.232, 24.364], [2.919, 3.271, 22.78], [9.055, 8.633, 20.821], [3.282, 7.0, 19.534], [5.638, 3.269, 22.973], [5.0, 6.61, 20.539], [4.166, 6.769, 24.358], [3.53, 9.731, 19.353], [4.166, 3.27, 24.365], [6.754, 1.521, 23.257], [8.859, 7.24, 15.837], [1.155, 4.966, 21.225], [0.389, 3.272, 22.974], [0.77, 6.612, 19.168], [5.953, -0.033, 19.004], [8.166, 6.77, 22.768], [5.638, -0.23, 22.97], [3.164, 5.172, 15.206], [6.105, 8.978, 16.346], [7.282, 1.632, 19.184], [-1.086, 3.272, 24.363], [4.678, 9.737, 17.446], [1.502, 5.023, 23.258], [0.058, 5.024, 24.782], [8.17, -0.225, 22.773], [3.846, 4.76, 20.552], [2.916, 6.769, 22.774], [5.311, 1.518, 24.784], [4.874, -0.145, 20.731], [6.367, 5.018, 21.177], [8.614, 3.155, 19.558], [-0.185, -0.288, 20.787], [7.53, 1.473, 17.216], [3.862, 1.671, 20.587], [3.087, 8.573, 17.07], [0.732, -0.426, 19.014], [-1.086, 6.771, 24.355], [5.614, 8.475, 21.1], [0.385, 6.772, 22.963], [2.869, 8.519, 24.73], [6.752, 8.52, 23.25], [-0.703, 6.373, 17.285], [9.123, 5.144, 20.952], [5.636, 6.771, 22.962], [0.06, 8.518, 24.78], [-0.474, 6.962, 20.839], [8.118, 8.522, 24.725], [2.867, 5.024, 24.735], [0.686, 1.588, 21.159], [2.325, 1.612, 18.51], [8.291, 4.851, 17.457], [8.35, 9.172, 17.98], [7.18, 0.964, 10.356], [0.485, 8.083, 17.226], [2.934, 4.506, 17.71], [6.785, 7.245, 14.488], [0.748, 3.671, 19.084], [4.26, 0.833, 16.444], [5.523, 4.309, 16.746], [6.003, 3.312, 19.154], [1.812, 7.66, 15.04], [3.09, 1.653, 14.205], [6.803, 0.55, 14.77], [1.784, 2.93, 15.967], [-0.803, 2.817, 16.789]]}, "run_times": ["melt and quench of 2 cells with the learned potential PET-MAD, 64 runs (160 atoms): 1,939 to 7,159 s each on 4 vCPUs (AMD EPYC, Intel Xeon).", "r²SCAN relaxation, 127 runs (160 atoms): 325 to 2,593 s each on 16 vCPUs (AMD EPYC, Intel Xeon).", "HSE06 single point, 4 runs (160 atoms): 514 to 801 s each on 16 vCPUs (AMD EPYC, Intel Xeon)."]}